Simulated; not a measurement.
{"formula": "RuAsP", "space_group": "Pmn2_1", "property": "piezoelectric response", "method": {"name": "r²SCAN, from the Berry phases and stresses of strained cells, the Born charges and the vibrations at Γ, at 0 K", "program": "dft", "known_error": "In our tests of r²SCAN on three crystals like wurtzite, d₃₃ was 2 to 20% from the measured one, and a soft crystal's coefficients, or those whose electrons' and atoms' parts largely cancel, can be much further off."}, "notes": ["The coefficients are the independent ones of one domain, in Voigt's notation, with x along a and y in the plane of a and b. e is for a held strain, and d for a free crystal. Both change sign in the inverted crystal."], "caution": "Some of these results are doubtful; see the notes after them.", "structure": {"cell": {"a": 2.946, "b": 6.063, "c": 5.273}, "sites": [["Ru", "2a", 0, 0.236, 0], ["As", "2a", 0, 0.6229, 0.1542], ["P", "2a", 0, 0.8838, 0.8204]], "relaxed_in": "r²SCAN", "starting_structure": "a calculated one from the Open Quantum Materials Database"}, "values": {"largest_longitudinal_e_C_per_m2": 0.07, "largest_longitudinal_d_pC_per_N": 0.4, "largest_shear_d_pC_per_N": 0.8, "size_of_hydrostatic_d_pC_per_N": 0.5, "largest_longitudinal_g_mV_m_per_N": 1.6, "largest_thickness_coupling_k2_percent": 0.0, "largest_shear_thickness_coupling_k2_percent": 0.0, "largest_clamped_film_e31f_C_per_m2": 0.17, "largest_harvesting_figure_GPa": 0.11, "e_C_per_m2": {"e15": -0.02, "e24": 0.04, "e31": -0.15, "e32": -0.09, "e33": 0.04}, "d_pC_per_N": {"d15": -0.1, "d24": 0.2, "d31": -0.6, "d32": -0.2, "d33": 0.4}, "elastic_constants_GPa": {"C11": 296, "C12": 45.2, "C13": 118, "C22": 434, "C23": 111, "C33": 367, "C44": 161, "C55": 169, "C66": 88.8}}, "ground_state": {"method": "r²SCAN", "program": "dft", "energy_above_hull_meV_per_atom": 6, "magnetic_order": "none"}, "notes_on_the_results": {"notes": ["The longitudinal e is largest in size along (x, y, z) = (0.85, 0.00, 0.52), at −0.07 C/m². Of that, −0.06 comes from the electrons with the atoms held, and −0.01 from the atoms' shifts.", "A plate's most nearly longitudinal thickness vibration has a coupling k² of under 0.1%, however the plate is cut. A shear thickness vibration's k² is under 0.1% in any cut.", "In a film that its substrate holds in the plane, the transverse coefficient e₃₁,f, which is the charge on its faces for a stretch in the plane, is up to 0.17 C/m² in size, with the film's normal along c. With that normal, e₃₁,f is −0.17 C/m² for a stretch along (x, y, z) = (1.00, 0.00, 0.00), against −0.10 for one across that. Of the −0.17, −0.18 comes from the electrons with the atoms held, and +0.01 from the atoms' shifts. The harvesting figure e₃₁,f²/ε is up to 0.11 GPa, with the normal along c, where the film's relative permittivity is 28.4.", "In size, the largest longitudinal d is 0.4 pC/N, along c. The largest voltage coefficient g of a plate with electrodes on its faces, which is d over the free crystal's permittivity, both along its normal, is 1.6 mV m/N, along c. The largest shear coefficient of any cut is 0.8 pC/N in size, with the field along (x, y, z) = (0.56, 0.00, 0.83), and the shear in a plane that contains the field. The hydrostatic coefficient, which is the polarisation that an equal pressure on all sides gives, is 0.5 pC/N in size. For a field along the polar axis, in whichever sense gives the larger result, the least of the three principal strain coefficients is −0.4 pC/N. That is no further from zero than its error of 0.8 pC/N, so its sign isn't settled.", "The remaining notes are on the crystal's structure and ground state.", "In r²SCAN, a gap as narrow as this crystal's is often half the real one, or less."]}, "run_times": {"this_property": ["r²SCAN DFPT Γ-point phonons, permittivity and Born charges with their ground state (6 atoms, 240 k-points, further k-points of its own for the field's response): 24 s on 16 vCPUs (AMD EPYC).", "r²SCAN single point with Berry-phase polarisation, 7 runs (6 atoms, 1,080 k-points): 40 to 61 s each on 4 vCPUs (Intel Xeon), summing to 6.4 min.", "Together these used 32 vCPU-minutes."]}}